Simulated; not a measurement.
{"formula": "LuYO3", "space_group": "P6_3/mmc", "property": "spin–orbit splittings at the band edges", "method": {"name": "r²SCAN with spin–orbit coupling", "program": "dft", "known_error": "In our tests on 11 semiconductors with no atom heavier than tellurium, r²SCAN's split-off energies were typically 5% under the measured ones (in Carrier and Wei, arXiv:cond-mat/0403409), while its gaps are usually too narrow, and its spin splittings have had only one test against measurement (Sakano et al., arXiv:1205.3005)."}, "notes": ["The bands, and so the gap, were made self-consistent with spin–orbit coupling, with no atom moved.", "The crystal has an inversion, which with time reversal keeps every level twofold, so no band's spins are split.", "r²SCAN puts lutetium's filled 4f level too high, so it may form the valence top here or mix into it, where a real crystal's doesn't.", "The remaining notes are on the crystal's structure and ground state.", "The gap in r²SCAN is typically 20 to 30% too narrow, by our tests."], "caution": "The crystal's structure or ground state is in some doubt; see the notes after the results.", "values": {"r²SCAN_gap_without_the_coupling_eV": 3.66, "r²SCAN_gap_with_the_coupling_eV": 3.57, "valence_top_at": "Γ", "conduction_bottom_at": "Γ", "valence_spin_splitting_meV": 0, "valence_spin_splitting_coefficient_α_eV_Å": 0, "conduction_spin_splitting_meV": 0, "conduction_spin_splitting_coefficient_α_eV_Å": 0}, "structure": {"cell": {"a": 3.648, "c": 12.694}, "sites": [["Lu", "2c", "1/3", "2/3", 0.25], ["Y", "2a", 0, 0, 0], ["O", "2b", 0, 0, 0.25], ["O", "4f", "1/3", "2/3", 0.0782]], "relaxed_in": "r²SCAN", "starting_structure": "a calculated one from the Materials Project"}, "ground_state": {"method": "r²SCAN", "program": "dft", "energy_above_hull_meV_per_atom": 75, "magnetic_order": "none"}, "notes_on_the_results": {"notes": ["Without the coupling, neither edge is a threefold level that lies clear of the other bands, so no split-off energy is given.", "The remaining notes are on the crystal's structure and ground state.", "Another structure of this formula, one built by analogy with a form of TmYO₃, in space group C2, lies 73 meV per atom below the crystal."]}, "run_times": {"this_property": ["r²SCAN+SOC single point with band energies (10 atoms, 98 k-points, with a search for the band edges over many further k-points): 7 s on 16 vCPUs (AMD EPYC)."]}}